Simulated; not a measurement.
{"formula": "Sr4Ga3Al", "space_group": "Pmm2", "property": "Bader charges", "method": {"name": "r²SCAN, with Bader's analysis of the density", "program": "our DFT code", "known_error": "In our tests on over 100 crystals, our DFT code's and VASP's mean charges of an element differed by 0.01 e in the median, and by about 0.3 e at most, in perchlorates, where our DFT code's match a calculation with all the electrons."}, "notes": ["Sites are numbered by element in the order of the structure's list, and are given only where an element's atoms differ by 0.05 e or more.", "A Bader charge is not an oxidation state: in a salt it's usually smaller, and in an alloy it also counts how the atoms share the space.", "Our own script averages the atoms' charges, and gives any maximum of the density on a bond between two like atoms of a non-metal or metalloid to those atoms.", "Electrons between the atoms, as in an electride, count as an atom's unless the density has a maximum there."], "values": {"mean_charges_e": {"Sr": 1.29, "Ga": -1.51, "Al": -0.62}, "charges_of_unlike_sites_e": {"Ga1": -1.28, "Ga2": -1.96, "Ga3": -1.29}, "mean_basin_volumes_Å3": {"Sr": 23.8, "Ga": 40.8, "Al": 37.0}}, "structure": {"cell": {"a": 4.449, "b": 4.852, "c": 11.795}, "sites": [["Sr", "1a", 0, 0, 0], ["Sr", "1b", 0, 0.5, 0.4982], ["Sr", "1c", 0.5, 0, 0.7113], ["Sr", "1d", 0.5, 0.5, 0.2196], ["Ga", "1a", 0, 0, 0.302], ["Ga", "1b", 0, 0.5, 0.7963], ["Ga", "1c", 0.5, 0, 0.4153], ["Al", "1d", 0.5, 0.5, 0.9107]], "relaxed_in": "r²SCAN", "starting_structure": "a calculated one from the Alexandria database"}, "ground_state": {"method": "r²SCAN", "program": "our DFT code", "energy_above_hull_meV_per_atom": 34, "magnetic_order": "none"}, "run_times": {"this_property": ["Our DFT code, r²SCAN single point with Bader charges (8 atoms, 336 k-points): 40 s on 4 vCPUs (AMD EPYC)."]}}